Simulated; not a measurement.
{"formula": "NaGe3P3", "space_group": "Pmc2_1", "property": "an insulator's quasiparticle gap, as photoemission measures it", "method": {"name": "G₀W₀, starting from the crystal as relaxed in r²SCAN", "program": "dft", "settings": {"start": "PBE"}, "as_run": ["G₀W₀ from PBE, by the DFT code, on the structure that r²SCAN relaxed in the DFT code, with the screening's full dependence on frequency and without spin–orbit coupling or phonons."], "by_quantity": ["band gap, least direct gap: G₀W₀ from PBE"], "in_general": "One step of many-body perturbation theory corrects a starting functional's band edges for screened exchange and correlation. Excitons, phonons and spin–orbit coupling, which usually lower absorption edges, are left out. Started from r²SCAN it averaged 0.1 eV above 24 simple solids' measured gaps, and started from HSE06 0.3, scattering by 0.2. From r²SCAN, shallow filled d levels left gaps too narrow, by 1.4 eV in CuCl and 0.5 in ZnO, probably partly because our basis is incomplete. The DFT code calculates the quasiparticle levels. Our own scripts extrapolate them in plane waves and k-points, interpolate the corrections onto the crystal's denser bands, and for heavy atoms may estimate spin–orbit coupling from its effect in r²SCAN.", "caveats": ["One step of GW depends on its start. From PBE it usually leaves gaps too narrow, most with shallow filled d levels, or where it more than doubles PBE's gap."]}, "notes": ["G₀W₀ from PBE, by the DFT code, on the structure that r²SCAN relaxed in the DFT code, with the screening's full dependence on frequency and without spin–orbit coupling or phonons."], "structure": {"cell": {"a": 3.63, "b": 8.412, "c": 10.444}, "sites": [["Na", "2a", 0, 0.1345, 0], ["Ge", "2a", 0, 0.2053, 0.2854], ["Ge", "2a", 0, 0.502, 0.8508], ["Ge", "2b", 0.5, 0.317, 0.5853], ["P", "2a", 0, 0.2725, 0.7209], ["P", "2b", 0.5, 0.129, 0.4226], ["P", "2b", 0.5, 0.434, 0.9875]], "relaxed_in": "r²SCAN", "starting_structure": "a measured one from the Crystallography Open Database"}, "values": {"band_gap_by_G₀W₀_from_PBE_in_eV": 1.89, "least_direct_gap_by_G₀W₀_from_PBE_in_eV": 2.13, "excess_of_the_least_direct_gap_over_the_band_gap_by_G₀W₀_from_PBE_in_eV": 0.25}, "notes_on_the_results": {"notes": ["Band gap by G₀W₀: 1.89 eV, indirect, from the zone-boundary point k = (0, 0, 0.5) to the zone-boundary point k = (0.5, 0, 0). The least direct gap is 2.13 eV, at a point near k = (0, 0, 0.44). In r²SCAN the valence-band top is at the zone-boundary point k = (0, 0.5, 0), where G₀W₀'s band is too near its own top to tell which is higher. Here k is in the reciprocal axes of the conventional cell.", "In PBE, G₀W₀'s two edge states lie 1.17 eV apart. With bare exact exchange in place of PBE's exchange and correlation they would lie 6.4 eV apart, so screening takes back 4.5 eV. The quasiparticles' weights Z are 0.75 at the top and 0.77 at the bottom.", "Convergence: 32 k-points, with the screening and the empty bands cut off at 100 eV, give an unconverged 1.86 eV. Extrapolating the mesh, from 20 and 32 points, changes that by −0.01 eV. Extrapolating the basis, by runs with harder PAW files and cutoffs of up to 260 eV on a coarser mesh, and by a remainder that is fitted to higher cutoffs in small cells, changes it by +0.04 eV. The numerical error is about ±0.06 eV, mostly from the basis.", "Spin–orbit coupling changes r²SCAN's gap by under 0.02 eV."], "on_the_method": {"caveats": ["The numerical error is about ±0.06 eV, mostly from the basis."], "uncertainty_of_the_calculation": {"band gap": "0.06 eV"}}}, "run_times": {"this_calculation": ["G₀W₀@PBE quasiparticle energies with their ground state, 3 runs (14 atoms): from 6.9 min (20 k-points, 790 bands, 100 eV screening cutoff) to 15 min (3 k-points, 3,101 bands, 260 eV screening cutoff) on 16 vCPUs, summing to 34 min.", "G₀W₀@PBE quasiparticle energies with their ground state, 3 runs (14 atoms, 3 k-points): from 4.5 min (790 bands, 100 eV screening cutoff) to 22 min (1,601 bands, 165 eV screening cutoff) on 4 vCPUs (Intel Xeon), summing to 35 min.", "r²SCAN single point with band energies, 2 runs (14 atoms, 32 k-points): 29 s (bands at 1 k-point) and 44 s (bands at 14 k-points) on 4 vCPUs (Intel Xeon).", "r²SCAN+SOC single point with band energies (14 atoms, 32 k-points, with a search for the band edges over many further k-points): 33 s on 16 vCPUs (Intel Xeon).", "Together these used 12 vCPU-hours."]}}